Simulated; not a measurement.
{"formula": "Cs2PbBr3F", "space_group": "Immm", "property": "spin–orbit splittings at the band edges", "method": {"name": "r²SCAN with spin–orbit coupling", "program": "dft", "known_error": "In our tests on 11 semiconductors with no atom heavier than tellurium, r²SCAN's split-off energies were typically 5% under the measured ones (in Carrier and Wei, arXiv:cond-mat/0403409), while its gaps are usually too narrow, and its spin splittings have had only one test against measurement (Sakano et al., arXiv:1205.3005)."}, "notes": ["The bands, and so the gap, were made self-consistent with spin–orbit coupling, with no atom moved.", "The crystal has an inversion, which with time reversal keeps every level twofold, so no band's spins are split.", "Coordinates of k are in the reciprocal axes of the conventional cell.", "The remaining notes are on the crystal's structure and ground state.", "Without spin–orbit coupling, the gap in r²SCAN+rVV10 of a halide of Tl or Pb is typically about 10% too narrow.", "With spin–orbit coupling a gap in r²SCAN+rVV10 is usually too narrow, so it needn't be nearer the real one than the gap without."], "values": {"r²SCAN_gap_without_the_coupling_eV": 2.86, "r²SCAN_gap_with_the_coupling_eV": 2.11, "valence_top_at": "zone-boundary point k = (0.5, 0.5, 0)", "conduction_bottom_at": "zone-boundary point k = (0.5, 0.5, 0)", "valence_spin_splitting_meV": 0, "valence_spin_splitting_coefficient_α_eV_Å": 0, "conduction_spin_splitting_meV": 0, "conduction_spin_splitting_coefficient_α_eV_Å": 0}, "structure": {"cell": {"a": 4.744, "b": 5.906, "c": 18.714}, "sites": [["Cs", "4i", 0, 0, 0.3539], ["Pb", "2a", 0, 0, 0], ["Br", "2d", 0.5, 0, 0.5], ["Br", "4i", 0, 0, 0.1636], ["F", "2b", 0, 0.5, 0.5]], "relaxed_in": "r²SCAN+rVV10", "starting_structure": "a calculated one from the Alexandria database"}, "ground_state": {"method": "r²SCAN+rVV10", "program": "dft", "energy_above_hull_meV_per_atom": 63, "magnetic_order": "none"}, "notes_on_the_results": {"notes": ["Without the coupling, the conduction edge at the zone-boundary point k = (0.5, 0.5, 0) has three levels within 939 meV. With it, the second pair of levels there lies 1.37 eV higher than the first, and the third 1.84 eV higher. The closest fit to one threefold level has a split-off energy of 1.46 eV. That doesn't count as a value, since levels so far apart may be unrelated, and fit by chance.", "Without the coupling, the valence edge isn't a threefold level that lies clear of the other bands, so it gets no split-off energy."]}, "run_times": {"this_property": ["r²SCAN single point, 2 runs (7 atoms): 8 s (36 k-points) and 13 s (200 k-points) on 4 vCPUs (Intel Xeon).", "r²SCAN single point with band energies, 3 runs (7 atoms, 36 k-points): from 7 s (bands at 22 k-points) to 11 s (bands at 63 k-points) on 4 vCPUs (Intel Xeon), summing to 25 s.", "r²SCAN+SOC single point with band energies (7 atoms, 36 k-points, with a search for the band edges over many further k-points): 14 s on 16 vCPUs (Intel Xeon).", "Together these used 6.8 vCPU-minutes."]}}